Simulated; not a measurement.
{"title": "A matched pair for the selective deposition of Mo: MoF₆, with no inhibitor, on oxidised Mo and on Si₃N₄", "precursor": "MoF₆ [molybdenum hexafluoride]", "co-reactant": "H₂ [hydrogen]", "series": ["Selective deposition: MoF₆ [molybdenum hexafluoride], with no inhibitor, on two surfaces. The first is each member in turn, and the second is amorphous Si₃N₄ with 4.3 NH₂ and 4.3 NH per nm²"], "method": "Plane-wave PAW DFT, on periodic slabs. Learned potentials quenched any glass and proposed the poses and paths, and r²SCAN+rVV10 refined the lowest, so it gives the structures, bond lengths and charges. The other functionals' energies are single points on those structures, with hybrids only where the slab has a gap. A lower pose or path may exist, and only a few sorts of first reaction were searched.", "known_errors": "Such calculations failed our test of whether they predict a measured selectivity. A kinetic rule, which we fixed beforehand, turned their energies into a call of growth on one surface, on the other, or with no selectivity. It was right for 22 of 50 published cases (44%), where always saying “no selectivity” is right for 25. Of the 25 selective cases it got 6 and had 3 backwards, and it called 9 of the other 25 selective. Where all the functionals agreed it was right for 19 of 38. On 24 further cases it got 11, as does that same guess. This tests the slabs, the energies and that rule together, and says nothing of any one energy's accuracy. The simpler comparisons of rates that are given here weren't tested themselves, and neither they nor the methods' agreement should be read as a forecast of whether or where a film grows. Each surface is one small, ideal patch, which is taken to stay as it is. A rate is that of the most reactive site that was found, however scarce, so a face with few such sites can seem as reactive as one with many. Steps, grain boundaries, dirt, later reactions, the precursor's decomposition in the gas and the growth of nuclei are left out, so a ratio of first steps' rates isn't a film's selectivity. This method's transition states missed our check against measurements: r²SCAN+rVV10 put 18 of 19, mostly of small molecules on silicon and metals, lower against the gas than experiments do, and was off by 0.38 eV on average (76% of their mean size, or 3.7 decades in a rate at 250 °C), and rev-vdW-DF2 by 0.30 eV (59%). A second check judged r²SCAN+rVV10's mean errors by pass marks that we fixed beforehand. Its measurements are mostly of small molecules, and its desorptions mostly of weakly bound ones, near 200 K. The 55 free-energy barriers to desorption from metals were 22% off, mostly too high, which passes, but is no better than guessing one value for all (rev-vdW-DF2 was 30% off, mostly too low, and misses). Without Au and Ag r²SCAN+rVV10's error is 32%, which would miss. The 31 on bare oxides and graphite were 18% off, which passes (rev-vdW-DF2 was 29% off, and misses). The 20 prefactors of desorption were 1.5 decades off, mostly too high, which only just passes, but is no better than guessing one value for all. The 16 free-energy barriers to a first reaction on metals were 26% off, mostly too low, which misses (rev-vdW-DF2 was 26% off, mostly too low, and misses). The 14 free-energy barriers to a layer's decomposition on metals were 51% off, mostly too high, which misses, and is no better than guessing one value for all (rev-vdW-DF2 was 50% off, and misses). The worst was four times too high, in a perfect layer that left its fragments no free site, and 3 more layers gave no value. The 10 chances that a precursor reacts at a collision were 4.2 decades off, too high in 8, which misses, and is no better than guessing one value for all (rev-vdW-DF2 was 4.0 decades off, too high in 8, and misses). About half of those references are our estimates from the dose that saturates a face, whereas the calculation is for its best site. The 12 chances that H₂ or CH₄ reacts at a collision with a metal were 1.6 decades off, too high in 12, which passes (rev-vdW-DF2 was 1.0 decades off, too high in 10, and passes). The 43 full layers' densities were 27% off, which misses. On metals the outcome was right for 42 of 43 molecules that react on heating, and 18 of 27 that leave whole, which misses. Another 5 of its slowest cases hadn't ended. No rate was checked for a precursor of Mo, Ru or Hf, on a native oxide, or for any precursor on a layer. The Si₃N₄ slab isn't in its lowest form. The values here count from the slab as it was prepared, unless they say otherwise.", "definitions": "Energies are electronic ones, in eV, with no zero-point term. A binding energy, a top and a reaction energy count from the surface and the molecule apart, and are negative where they lie lower. A reaction's top is its highest saddle, or what stands in for one, and its products may lie higher still. Its barrier is that top above the whole molecule's bound state, as it's given. No barrier was searched between that state and the gas or a path's start, so the desorption barrier is taken as the binding's size. A reaction's values are those of the site where its path was followed, and its product may lie lower at another. A table of the fastest reaction's rates takes each method's own fastest at each temperature. A star marks what is bound to the surface, and ·H a molecule or ligand that has taken up a hydrogen.", "rates": {"about": "Rates are by transition-state theory, from each named method's energies on r²SCAN+rVV10's structures, with a value for each temperature. The spread is the range of the methods' logarithms. rev-vdW-DF2 and optB88-vdW are close kin, so their agreement shows little. Gases are ideal, with their translation, rigid rotation, symmetry number and spin. Calculated vibrations are r²SCAN+rVV10's harmonic ones, of the whole molecule and of the surface's light atoms that it engages. A small imaginary one counts as real, and any under 50 cm⁻¹ is raised to that. Estimated vibrations come from a rule of ours, which turns a gas's rigid motions into soft vibrations and is fitted to calculated ones, so their prefactors are only typical ones. On 919 calculated states, most of them outside that fit, it misses the free energy's thermal part by 12% on average (about 13-fold in a rate at 280 °C), and by far more with bulky ligands, so it's shifted to match a like calculated state where there is one. Where H₂ meets a precursor's fragment, the estimate for a top or an added product is instead the median of the like calculated ones, which misses those by 7% on average. Every site is taken to cover 0.2 nm², to match the calculated one, to ignore its neighbours and to trap each molecule that strikes it while it's empty. Desorption follows from that by detailed balance. “At once” marks a constant over kT/h, about 10¹³ s⁻¹, where this theory fails and no spread is given. A reaction's rate is how fast an unreacted site is converted for good, if that were its only reaction. A product can fall back until its by-product leaves, or until a further step uses it up, which is assumed to take a second. Only the time that a site spends unreacted is counted, so a rate can exceed that step's. The rate includes the wait for a molecule, so it can't exceed the collisions, and methods that all reach that limit may still differ on the barrier. Tunnelling, other conformers and a weakly bound molecule's free gliding are left out, so the spread isn't the whole error. These are single steps on an ideal face, and not rates of growth.", "celsius": [250, 400, 550], "pressures_Pa": {"co-reactant": 100}}, "surfaces": {"oxidised Mo": {"is": "amorphous MoO₃ with 4.1 OH per nm² (a model of molybdenum's native oxide)", "note": "This is one patch of 1.5 nm² of one glass, whose sites differ from each other and from other patches'. It has a hollow about 5 Å deep. All of its Mo is Mo(VI), where a real native oxide has lower oxides and the metal beneath it, which can take or give electrons.", "slab's_band_edges_from_the_vacuum_eV": {"r²SCAN+rVV10": {"highest_filled": -8.36, "lowest_empty": -6.07}, "HSE06-D3(BJ)": {"highest_filled": -9.15, "lowest_empty": -5.84}}}, "Si₃N₄": {"is": "amorphous Si₃N₄ with 4.3 NH₂ and 4.3 NH per nm²", "note": "This is one patch of 1.2 nm² of one glass, whose sites differ from each other and from other patches'. Its top has tetrahedra that share an edge, which may be unusually reactive.", "slab's_band_edges_from_the_vacuum_eV": {"r²SCAN+rVV10": {"highest_filled": -4.53, "lowest_empty": -0.76}, "HSE06-D3(BJ)": {"highest_filled": -5.15, "lowest_empty": -0.75}}}}, "precursor_on_the_clean_surfaces": {"oxidised Mo": {"cell": "1.46 nm², 105 atoms before the gas, 1×1 k-points and 570 eV", "doubts": ["Some of these results are doubtful; see the notes after them."], "whole_molecule": {"held_by": "1 bond between its Mo and the face's O and 2 hydrogen bonds between its F and the face's H", "shortest_distances_Å": {"its Mo to the face's O": 2.14, "its F to the face's H": 1.75}, "its_most_stretched_bond": "Mo–F, by 7%", "bader_charge_of_the_bound_molecule_e": -0.16, "binding_energy_eV": {"r²SCAN+rVV10": -0.5, "rev-vdW-DF2": -0.17, "optB88-vdW": -0.34, "HSE06-D3(BJ)": -0.03, "ωB97M-V": -0.24, "spread": "0.47 eV (94%)"}, "vibrations": "calculated", "desorption": {"log10_rate_constant_per_second": {"r²SCAN+rVV10": ["at once", "at once", "at once"], "rev-vdW-DF2": ["at once", "at once", "at once"], "optB88-vdW": ["at once", "at once", "at once"], "HSE06-D3(BJ)": ["at once", "at once", "at once"], "ωB97M-V": ["at once", "at once", "at once"]}}}, "fastest_reaction_by_r²SCAN+rVV10_at_400_C": {"equation": "O–H* + MoF₆ → O–MoF₅* + HF", "doubts": ["Some of these results are doubtful; see the notes after them."], "sort": "exchange of its F with the face's O–H", "lengths_at_its_top_Å": {"O–H, parting": 1.25, "H–F, forming": 1.11, "Mo–O, forming": 2.14}, "reaction_energy_with_the_by_product_in_the_gas_eV": {"r²SCAN+rVV10": -0.03, "rev-vdW-DF2": 0.09, "optB88-vdW": -0.06, "HSE06-D3(BJ)": 0.02, "ωB97M-V": -0.15, "spread": "0.24 eV"}, "vibrations": "calculated", "log10_prefactor_per_second_at_400_C": 13.4, "notes_on_the_results": {"doubts": ["An approximate top stands in for its transition state, so its rate is rough.", "Its saddle is DFT's version of a proposed path's top, and wasn't joined to the reactants and the product, so a higher one may lie on the way."]}}, "other_reactions": [{"equation": "MoF₆ → MoF₅* + F*, with one of the face's OH pulled off it and onto the Mo, so that the unit has no bond to the face", "doubts": ["Some of these results are doubtful; see the notes after them."], "r²SCAN+rVV10": {"reaction_energy_eV": -0.68}, "notes_on_the_results": {"doubts": ["Its top is a constrained structure, and no saddle.", "At 400 °C its product mostly falls back.", "Its product is a neutral MoHOF₅ with no bond to the face, which could desorb. That wasn't calculated, so its rate isn't that of anything's staying, and leaves out any escape before that product falls back."]}}], "notes_on_the_results": {"doubts": ["D3's coefficients for Mo switch near these structures, by a step of about 0.18 eV for each such atom, so HSE06-D3(BJ)'s values are less sure."]}}, "Si₃N₄": {"cell": "1.16 nm², 105 atoms before the gas, 1×1 k-points and 570 eV", "whole_molecule": {"held_by": "1 bond between its Mo and the face's N and 4 hydrogen bonds between its F and the face's H", "shortest_distances_Å": {"its Mo to the face's N": 2.32, "its F to the face's H": 2.12}, "bader_charge_of_the_bound_molecule_e": -0.38, "binding_energy_eV": {"r²SCAN+rVV10": -1.23, "rev-vdW-DF2": -0.95, "HSE06-D3(BJ)": -1.15}, "vibrations": "calculated", "desorption": {"log10_prefactor_per_second_at_400_C": 17.3, "log10_rate_constant_per_second": {"r²SCAN+rVV10": [7.0, 9.3, 10.8], "rev-vdW-DF2": [9.7, 11.4], "optB88-vdW": [7.9, 11.3], "HSE06-D3(BJ)": [7.8, 9.9, 11.3]}}}, "fastest_reaction_by_r²SCAN+rVV10_at_400_C": {"equation": "N–H* + MoF₆ → N–MoF₅* + HF", "doubts": ["Some of these results are doubtful; see the notes after them."], "sort": "exchange of its F with the face's N–H", "lengths_at_its_top_Å": {"N–H, parting": 1.43, "Mo–F, parting": 1.9}, "reaction_energy_with_the_by_product_in_the_gas_eV": {"r²SCAN+rVV10": -0.37, "rev-vdW-DF2": -0.33, "optB88-vdW": -0.47, "HSE06-D3(BJ)": -0.64, "spread": "0.31 eV (84%)"}, "desorption_barrier_of_the_by_product_eV": {"r²SCAN+rVV10": 0.44, "rev-vdW-DF2": 0.39, "optB88-vdW": 0.44, "HSE06-D3(BJ)": 0.35, "spread": "0.09 eV (20%)"}, "vibrations": "calculated", "log10_prefactor_per_second_at_400_C": 12.1, "notes_on_the_results": {"doubts": ["Another proposed path, which might be lower, came to nothing in DFT."]}}, "other_reactions": [{"equation": "MoF₆ → MoF₅* + F*, opening one of the face's Si–N bonds", "r²SCAN+rVV10": {"reaction_energy_eV": -1.85}, "notes_on_the_results": {"doubts": ["At 400 °C its product mostly falls back."]}}]}}, "co_reactant_on_the_clean_surface": {"oxidised Mo": {"cell": "1.46 nm², 105 atoms before the gas, 1×1 k-points and 540 eV", "doubts": ["Some of these results are doubtful; see the notes after them."], "whole_molecule": {"held_by": "no bond or hydrogen bond, going by distances", "shortest_distances_Å": {"its H to the face's H": 2.06}, "bader_charge_of_the_bound_molecule_e": 0.01, "binding_energy_eV": {"r²SCAN+rVV10": -0.12, "rev-vdW-DF2": -0.12, "optB88-vdW": -0.14, "HSE06-D3(BJ)": -0.16, "ωB97M-V": -0.12, "spread": "0.04 eV (33%)"}, "vibrations": "calculated", "desorption": {"log10_prefactor_per_second_at_400_C": 13.1, "log10_rate_constant_per_second": {"r²SCAN+rVV10": ["at once", 13.1, 13.1], "rev-vdW-DF2": ["at once", "at once", 13.1], "optB88-vdW": [12.9, 13.0, 13.0], "HSE06-D3(BJ)": [12.7, 12.8, 12.9], "ωB97M-V": ["at once", 13.1, 13.1], "spread": [null, null, 0.2]}}}, "fastest_reaction_by_r²SCAN+rVV10_at_400_C": {"equation": "OH* + H₂ → H* + H₂O", "doubts": ["Its top is the highest structure on the lowest way through all that DFT's search calculated, and may be no true saddle.", "Some of these results are doubtful; see the notes after them."], "sort": "condensation of its H–H with the face's O–H group", "lengths_at_its_top_Å": {"H–H, parting": 1.04, "H–O, forming": 1.22, "Mo–H, forming": 2.0}, "barrier_eV": {"r²SCAN+rVV10": 1.15, "optB88-vdW": 1.17, "HSE06-D3(BJ)": 1.1, "ωB97M-V": 1.41}, "top_eV": {"r²SCAN+rVV10": 1.03, "rev-vdW-DF2": 1.02, "optB88-vdW": 1.03, "HSE06-D3(BJ)": 0.94, "ωB97M-V": 1.29, "spread": "0.35 eV (34%)"}, "reaction_energy_with_the_by_product_in_the_gas_eV": {"r²SCAN+rVV10": 1.98, "rev-vdW-DF2": 1.87, "optB88-vdW": 1.92, "HSE06-D3(BJ)": 1.58, "ωB97M-V": 1.69, "spread": "0.40 eV (20%)"}, "desorption_barrier_of_the_by_product_eV": {"r²SCAN+rVV10": 1.81, "rev-vdW-DF2": 1.64, "optB88-vdW": 1.67, "HSE06-D3(BJ)": 1.67, "ωB97M-V": 1.6, "spread": "0.21 eV (12%)"}, "vibrations": "calculated", "log10_prefactor_per_second_at_400_C": 10.6, "notes_on_the_results": {"doubts": ["An approximate top stands in for its transition state, so its rate is rough."]}}, "log10_rate_of_the_fastest_reaction_per_site_per_second": {"rev-vdW-DF2": [-11.6, -7.4, -4.8], "optB88-vdW": [-12.1, -7.8, -5.1], "HSE06-D3(BJ)": [-8.8, -5.3, -3.2], "ωB97M-V": [-6.6, -4.7]}, "other_reactions": [{"equation": "H₂ → H* + H*", "doubts": ["Some of these results are doubtful; see the notes after them."], "r²SCAN+rVV10": {"top_eV": 1.52, "reaction_energy_eV": 1.02}, "notes_on_the_results": {"doubts": ["At 400 °C its product mostly falls back.", "Its reaction energy is that of a lower form of the product, to which no way was calculated."]}}], "notes_on_the_results": {"doubts": ["D3's coefficients for Mo switch near these structures, by a step of about 0.18 eV for each such atom, so HSE06-D3(BJ)'s values are less sure."]}}}, "co_reactant_on_what_the_precursor_leaves_at_250_C": {"oxidised Mo": {"cell": "1.46 nm², 110 atoms before the gas, 1×1 k-points and 570 eV", "doubts": ["Some of these results are doubtful; see the notes after them."], "whole_molecule": {"held_by": "no bond or hydrogen bond, going by distances", "shortest_distances_Å": {"its H to the face's O": 2.85}, "bader_charge_of_the_bound_molecule_e": 0.01, "binding_energy_eV": {"r²SCAN+rVV10": -0.08, "rev-vdW-DF2": -0.08, "optB88-vdW": -0.11, "HSE06-D3(BJ)": -0.08, "ωB97M-V": -0.09, "spread": "0.03 eV"}, "vibrations": "calculated", "desorption": {"log10_prefactor_per_second_at_400_C": 12.3, "log10_rate_constant_per_second": {"r²SCAN+rVV10": [12.6, 12.6], "rev-vdW-DF2": [12.6], "optB88-vdW": [12.3, 12.3, 12.3], "HSE06-D3(BJ)": [12.6]}}}, "fastest_reaction_by_r²SCAN+rVV10_at_400_C": {"equation": "MoF₅* + H₂ → MoHF₄* + HF", "doubts": ["Some of these results are doubtful; see the notes after them."], "sort": "transfer of its hydrogen to the fragment's F", "lengths_at_its_top_Å": {"H–H, parting": 0.93, "H–F, forming": 1.23, "Mo–H, forming": 1.91}, "barrier_eV": {"r²SCAN+rVV10": 1.48, "rev-vdW-DF2": 1.57, "optB88-vdW": 1.63, "HSE06-D3(BJ)": 1.56, "ωB97M-V": 1.61, "spread": "0.15 eV (10%)"}, "top_eV": {"r²SCAN+rVV10": 1.41, "rev-vdW-DF2": 1.49, "optB88-vdW": 1.52, "HSE06-D3(BJ)": 1.48, "ωB97M-V": 1.52, "spread": "0.11 eV (8%)"}, "reaction_energy_with_the_by_product_in_the_gas_eV": {"r²SCAN+rVV10": 1.21, "rev-vdW-DF2": 1.22, "optB88-vdW": 1.29, "HSE06-D3(BJ)": 0.85, "ωB97M-V": 0.88, "spread": "0.44 eV (36%)"}, "vibrations": "calculated and estimated", "notes_on_the_results": {"doubts": ["A constrained structure stands in for its transition state, so its rate is rough."]}}, "log10_rate_of_the_fastest_reaction_per_site_per_second": {"r²SCAN+rVV10": [-10.4, -7.3, -5.3], "rev-vdW-DF2": [-11.3, -7.9, -5.8], "optB88-vdW": [-11.5, -8.1, -6.0], "HSE06-D3(BJ)": [-11.1, -7.8, -5.7], "ωB97M-V": [-11.5, -8.1, -6.0], "spread": [1.1, 0.8, 0.7]}, "notes_on_the_results": {"doubts": ["D3's coefficients for Mo switch near these structures, by a step of about 0.17 eV for each such atom, so HSE06-D3(BJ)'s values are less sure."]}}, "Si₃N₄": {"cell": "1.16 nm², 110 atoms before the gas, 1×1 k-points and 570 eV", "whole_molecule": {"held_by": "no bond or hydrogen bond, going by distances", "shortest_distances_Å": {"its H to the face's Si": 3.14}, "bader_charge_of_the_bound_molecule_e": 0.0, "binding_energy_eV": {"r²SCAN+rVV10": -0.08, "rev-vdW-DF2": -0.09, "optB88-vdW": -0.11, "HSE06-D3(BJ)": -0.1, "spread": "0.03 eV"}, "vibrations": "calculated", "desorption": {"log10_prefactor_per_second_at_400_C": 12.4, "log10_rate_constant_per_second": {"r²SCAN+rVV10": [12.7, 12.6, 12.6], "rev-vdW-DF2": [12.6, 12.6], "optB88-vdW": [12.4, 12.4, 12.4], "HSE06-D3(BJ)": [12.4]}}}, "fastest_reaction_by_r²SCAN+rVV10_at_400_C": {"equation": "MoF₅* + H₂ → MoHF₄* + HF", "doubts": ["Some of these results are doubtful; see the notes after them."], "sort": "transfer of its hydrogen to the fragment's F", "lengths_at_its_top_Å": {"H–H, parting": 2.05, "Mo–F, parting": 3.18, "Mo–H, forming": 1.65}, "barrier_eV": {"r²SCAN+rVV10": 0.89, "rev-vdW-DF2": 0.95, "optB88-vdW": 1.01, "HSE06-D3(BJ)": 0.98, "spread": "0.12 eV (13%)"}, "top_eV": {"r²SCAN+rVV10": 0.81, "rev-vdW-DF2": 0.86, "optB88-vdW": 0.9, "HSE06-D3(BJ)": 0.88, "spread": "0.09 eV (11%)"}, "reaction_energy_with_the_by_product_in_the_gas_eV": {"r²SCAN+rVV10": 1.25, "rev-vdW-DF2": 1.23, "optB88-vdW": 1.31, "HSE06-D3(BJ)": 0.86, "spread": "0.45 eV (36%)"}, "the_same_with_the_product_settled_to_a_lower_form_which_the_rates_do_not_use_eV": {"r²SCAN+rVV10": 1.02, "rev-vdW-DF2": 0.99, "optB88-vdW": 1.09, "HSE06-D3(BJ)": 0.54, "spread": "0.55 eV (54%)"}, "desorption_barrier_of_the_by_product_eV": {"r²SCAN+rVV10": 0.64, "rev-vdW-DF2": 0.59, "optB88-vdW": 0.63, "HSE06-D3(BJ)": 0.6, "spread": "0.05 eV (8%)"}, "vibrations": "calculated", "log10_prefactor_per_second_at_400_C": 9.0, "notes_on_the_results": {"doubts": ["Its saddle is very loose, or another motion's."]}}, "log10_rate_of_the_fastest_reaction_per_site_per_second": {"r²SCAN+rVV10": [-6.8, -4.6, -3.3], "rev-vdW-DF2": [-7.2, -5.0, -3.6], "optB88-vdW": [-7.6, -5.2, -3.8], "HSE06-D3(BJ)": [-7.3, -5.1, -3.7], "spread": [0.8, 0.6, 0.5]}}}}